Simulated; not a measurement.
{"property": "binding energies and charge levels of a defect pair", "host": "wurtzite ZnO", "formula": "ZnO", "space_group": "P6_3mc", "defect": "N on a site of O next to a vacancy of Zn", "symbol": "N_O–v_Zn", "method": "The defects' values and the gaps are calculated by DFT, and not measured. The main ones are the hybrid HSE06's, with PBE0's and r²SCAN's beside them where those were obtained. The program is the DFT code, a plane-wave PAW code, at 420 eV, with one mean-value k-point in each supercell. In every functional the cell is held at r²SCAN's lattice, and the host's sites and the distances between them are r²SCAN's. At each charge r²SCAN relaxed many starts in the small cell (sites, bonds made or broken, spins and random moves), and the best of those in the main cell. HSE06 then relaxed the best few at the charges that might be stable, with further starts where a carrier might settle on one atom. PBE0, whose gap is wider, relaxed HSE06's lowest states again. Charged cells have Kumagai and Oba's correction (Phys. Rev. B 89, 195205), by our own code, with the static permittivity. Band edges are the perfect crystal's in the same functional, a hybrid's from a coarse mesh plus r²SCAN's change to a fine one, and they aren't shifted to the measured gap. As a check of the size, r²SCAN's lowest structures were relaxed again in the large cell. There is no spin–orbit coupling, dispersion term or vibrational energy. Each run's spin is collinear and fixed. Open shells with no net spin were tried only on dangling bonds in a covalent crystal, or where some moments had turned over by themselves. Holes on separate anions were mostly tried only with parallel spins, so their net spin is undecided.", "known_error": "Against 60 measured levels of pairs, most of them in Si and none a deep one in an oxide, this method's HSE06 missed by 0.09 eV on average and by at most 0.42, so close levels or spins may be in the wrong order, and 14 of the 60 came out metastable or at or beyond a band's edge. Against 18 measured binding energies HSE06 missed by 0.21 eV on average and by at most 0.74, nearly always binding too strongly. Other functionals' values weren't checked against measurements. Levels in wide-gap oxides and nitrides are probably less sure, since they move with the share of exact exchange. The large cell moved about 95% of r²SCAN's levels and bindings by 0.09 eV or less, though it tends to move a layered host's further. Searching 61 defects again, with three times the random moves, found a lower state in HSE06 for 5 of them, by 0.2 to 0.5 eV, and at 7 of 183 stable charges.", "definitions": "The two parts are nearest neighbours of their kinds of site, and an interstitial lies beside its partner or on an atom beside it. A binding energy is the separate parts' energy less the pair's, so it's positive where they attract. At a fixed charge the parts share it in the cheapest way that their counted states allow, which may leave a hole (h⁺) or an electron (e⁻) to the crystal. At a given Fermi level each has its own stable charge, and electrons come and go at that level. A neutral defect is the lowest of its neutral state and its charged ones with their carriers given to the crystal, at the band's edge or self-trapped. Each charge has the lowest sites, shape and spin that were found for it, so a level may join states on unlike sites. Levels are thermodynamic. Stable charges, structures and unlabelled values are HSE06's. A level at or just beyond an edge is of a localised state, and may lie inside the real gap, above all where HSE06's is too narrow. Another functional's values are for the same charges, from its own valence band, and may lie outside its own gap. They're left out where no such state was obtained in it, or its lowest isn't counted. A state isn't counted if a carrier has over 30% of its weight spread on the far half of the atoms, so shallow, hydrogen-like levels are missing, and such a donor or acceptor shows as charged across the gap. Nor is one in which the host breaks down at an extreme charge, by joining its anions with more holes than the parts bring or by further atoms leaving their sites, though most that have a milder charge's shape do count, as do most pairs with v_O at +2. Such states weren't searched in full. A state's energy is its cell's less the perfect cell's, with its electrons exchanged at the valence band's top and no reservoir for its atoms. Its nearest atoms are in Å from its middle. An atom's moment is the spin in its share of the cell, which can be a neighbour's dangling bond's. A small v is a vacancy.", "notes_with_values_in_HSE06_unless_they_name_another_method": ["Some of these results are doubtful; see the notes after them."], "band_gap_eV": {"HSE06": 2.53, "PBE0": 3.21, "r2SCAN": 1.24}, "binding_energies": {"at_fixed_charge": [{"reaction": "N_O(+3) + v_Zn(0) → N_O–v_Zn(+3)", "binding_eV": {"HSE06": 5.27, "PBE0": 5.27, "r2SCAN": 4.15, "r2SCAN_in_the_large_cell": 4.19}}, {"reaction": "N_O(+1) + v_Zn(0) → N_O–v_Zn(+1)", "binding_eV": {"HSE06": 4.0, "PBE0": 4.0, "r2SCAN": 2.24, "r2SCAN_in_the_large_cell": 2.24}}, {"reaction": "N_O(0) + v_Zn(-2) → N_O–v_Zn(-2)", "binding_eV": {"HSE06": 0.7, "PBE0": 0.71, "r2SCAN": 0.52, "r2SCAN_in_the_large_cell": 0.52}}], "by_fermi_level_in_HSE06": [{"fermi_level": "the valence band's top", "reaction": "N_O(+3) + v_Zn(+1) + e⁻ → N_O–v_Zn(+3)", "binding_eV": {"HSE06": 4.94}}, {"fermi_level": "mid-gap", "reaction": "N_O(0) + v_Zn(-2) → N_O–v_Zn(+1) + 3 e⁻", "binding_eV": {"HSE06": 2.39}}, {"fermi_level": "the conduction band's bottom", "reaction": "N_O(-1) + v_Zn(-2) → N_O–v_Zn(-2) + e⁻", "binding_eV": {"HSE06": -0.44}}], "between_neutral_defects_in_HSE06": {"binding_eV": {"HSE06": 2.4}, "with_their_carriers_in_the_crystal": []}}, "stable_charges_in_HSE06": [3, 1, -2], "charge_transition_levels": [{"transition": "(+3/+1)", "above_valence_band_eV": {"HSE06": 1.2, "PBE0": 1.57, "r2SCAN": 0.17, "r2SCAN_in_the_large_cell": 0.19}, "below_conduction_band_in_HSE06_eV": 1.33}, {"transition": "(+1/-2)", "above_valence_band_eV": {"HSE06": 1.83, "PBE0": 2.2, "r2SCAN": 0.8, "r2SCAN_in_the_large_cell": 0.8}, "below_conduction_band_in_HSE06_eV": 0.7}], "levels_of_metastable_charges_between": [{"transition": "(+3/+2)", "above_valence_band_eV": {"HSE06": 1.33, "r2SCAN": 0.38}, "below_conduction_band_in_HSE06_eV": 1.2}, {"transition": "(+2/+1)", "above_valence_band_eV": {"HSE06": 1.07, "r2SCAN": -0.03}, "below_conduction_band_in_HSE06_eV": 1.46}, {"transition": "(+1/0)", "above_valence_band_eV": {"HSE06": 1.95, "r2SCAN": 0.99}, "below_conduction_band_in_HSE06_eV": 0.58}, {"transition": "(0/-1)", "above_valence_band_eV": {"HSE06": 2.1, "r2SCAN": 0.66}, "below_conduction_band_in_HSE06_eV": 0.43}, {"transition": "(-1/-2)", "above_valence_band_eV": {"HSE06": 1.43, "r2SCAN": 0.75}, "below_conduction_band_in_HSE06_eV": 1.1}], "parts_alone": {"N_O": {"stable_charges_in_HSE06": [3, 0, -1], "charge_transition_levels": [{"transition": "(+3/0)", "above_valence_band_eV": {"HSE06": 0.49, "PBE0": 0.86, "r2SCAN": -0.55, "r2SCAN_in_the_large_cell": -0.56}, "below_conduction_band_in_HSE06_eV": 2.04}, {"transition": "(0/-1)", "above_valence_band_eV": {"HSE06": 1.39, "PBE0": 1.76, "r2SCAN": 0.65, "r2SCAN_in_the_large_cell": 0.64}, "below_conduction_band_in_HSE06_eV": 1.14}], "levels_of_metastable_charges_between": [{"transition": "(+3/+2)", "above_valence_band_eV": {"HSE06": 0.79, "PBE0": 1.16}, "below_conduction_band_in_HSE06_eV": 1.74}, {"transition": "(+2/+1)", "above_valence_band_eV": {"HSE06": 0.33, "PBE0": 0.7}, "below_conduction_band_in_HSE06_eV": 2.2}, {"transition": "(+1/0)", "above_valence_band_eV": {"HSE06": 0.35, "PBE0": 0.72, "r2SCAN": -0.1, "r2SCAN_in_the_large_cell": -0.1}, "below_conduction_band_in_HSE06_eV": 2.18}]}, "v_Zn": {"stable_charges_in_HSE06": [1, 0, -1, -2], "charge_transition_levels": [{"transition": "(+1/0)", "above_valence_band_eV": {"HSE06": 0.34, "PBE0": 0.71, "r2SCAN": -0.18}, "below_conduction_band_in_HSE06_eV": 2.19}, {"transition": "(0/-1)", "above_valence_band_eV": {"HSE06": 0.74, "PBE0": 1.11, "r2SCAN": 0.19, "r2SCAN_in_the_large_cell": 0.2}, "below_conduction_band_in_HSE06_eV": 1.79}, {"transition": "(-1/-2)", "above_valence_band_eV": {"HSE06": 1.09, "PBE0": 1.47, "r2SCAN": 0.57, "r2SCAN_in_the_large_cell": 0.58}, "below_conduction_band_in_HSE06_eV": 1.44}]}}, "states": [{"method": "HSE06", "charge": 3, "stable_for_fermi_levels_eV": [0.0, 1.2], "net_spin_μB": 0, "structure": "One N lies between the sites, with 2 O at 1.24 Å and 1 Zn at 2.26 Å. A 4-fold site of O is empty, 3.00 Å from the N. A 4-fold site of Zn is empty, 1.26 Å from the N. The two empty sites are 1.97 Å apart. Of the host's other atoms, these have drawn apart: Zn–O from 1.97 to 3.16 Å and Zn–O from 1.97 to 3.05 Å.", "energy_eV": {"HSE06": 3505.076}, "of_which_Kumagai_Oba_correction_eV": 1.142, "nearest_atoms": ["N 1.33 0.38 -0.06", "O 0.84 -0.70 -0.42", "O 0.68 1.41 -0.31", "O 0.15 0.29 2.41", "Zn 3.52 0.45 0.47", "Zn -3.42 0.45 0.49", "Zn -1.48 -2.91 0.47", "Zn -1.48 -0.68 -2.78"]}, {"method": "HSE06", "charge": 2, "stable_for_fermi_levels_eV": null, "net_spin_μB": 1, "structure": "One N lies between the sites, with 2 O at 1.33 to 1.35 Å and 1 Zn at 2.07 Å. A 4-fold site of O is empty, 3.11 Å from the N. A 4-fold site of Zn is empty, 1.35 Å from the N. The two empty sites are 1.97 Å apart. Of the host's other atoms, these have drawn apart: Zn–O from 1.97 to 3.07 Å and Zn–O from 1.97 to 2.93 Å. Its largest moments, in μB, are 0.63 on N, 0.15 on O and 0.14 on O.", "energy_eV": {"HSE06": 3506.405}, "of_which_Kumagai_Oba_correction_eV": 0.412}, {"method": "HSE06", "charge": 1, "stable_for_fermi_levels_eV": [1.2, 1.83], "net_spin_μB": 2, "structure": "One O lies 0.91 Å from a 4-fold site of Zn, with 1 N at 1.22 Å, 7 Zn at 2.68 to 3.43 Å and 4 O at 2.81 to 3.04 Å. One N lies on a 4-fold site of O, with 1 O at 1.22 Å and 3 Zn at 2.14 to 2.20 Å. A 4-fold site of O is empty, 1.88 Å from the O and 3.03 Å from the N. Those two atoms are 1.22 Å apart. Its largest moments, in μB, are 0.86 on N and 0.85 on O.", "energy_eV": {"HSE06": 3507.473}, "of_which_Kumagai_Oba_correction_eV": 0.046, "nearest_atoms": ["O 0.23 0.13 0.15", "N 1.40 -0.10 -0.09", "Zn 1.64 -2.09 0.65", "Zn 1.61 -0.04 -2.24", "Zn 3.20 0.96 0.61", "Zn -1.58 -2.28 0.71", "Zn -3.56 1.12 0.71", "Zn -1.59 -0.02 -2.53"], "next_state_found": {"method": "HSE06", "higher_by_eV": {"HSE06": 0.06}, "net_spin_μB": 2, "structure": "One N lies 0.95 Å from a 4-fold site of O, with 1 O at 1.23 Å and 2 Zn at 2.19 to 2.22 Å. One O lies between the sites, with 1 N at 1.23 Å, 4 Zn at 2.34 to 2.95 Å and 2 O at 2.83 to 2.94 Å. A 4-fold site of Zn is empty, 1.52 Å from the N and 1.43 Å from the O. A 4-fold site of O is empty, 2.32 Å from the N and 1.10 Å from the O. The two empty sites are 1.97 Å apart. Those two atoms are 1.23 Å apart. Its largest moments, in μB, are 1.15 on N and 0.59 on O."}}, {"method": "HSE06", "charge": 0, "stable_for_fermi_levels_eV": null, "net_spin_μB": 1, "structure": "One N lies 0.99 Å from a 4-fold site of O, with 1 O at 1.36 Å and 2 Zn at 1.99 Å. One O lies between the sites, with 1 N at 1.36 Å and 2 Zn at 2.06 to 2.07 Å. A 4-fold site of Zn is empty, 1.67 Å from the N and 1.63 Å from the O. A 4-fold site of O is empty, 2.36 Å from the N and 1.03 Å from the O. The two empty sites are 1.97 Å apart. Those two atoms are 1.36 Å apart. Its largest moments, in μB, are 0.70 on N and 0.23 on O.", "energy_eV": {"HSE06": 3509.426}, "of_which_Kumagai_Oba_correction_eV": 0}, {"method": "HSE06", "charge": -1, "stable_for_fermi_levels_eV": null, "net_spin_μB": 2, "structure": "One N lies on a 4-fold site of O, with 3 Zn at 1.96 to 2.13 Å. A 4-fold site of Zn is empty, 2.19 Å from the N. Its largest moments, in μB, are 1.61 on N.", "energy_eV": {"HSE06": 3511.522}, "of_which_Kumagai_Oba_correction_eV": 0.309}, {"method": "HSE06", "charge": -2, "stable_for_fermi_levels_eV": [1.83, 2.53], "net_spin_μB": 1, "structure": "One N lies on a 4-fold site of O, with 3 Zn at 1.90 to 1.91 Å. A 4-fold site of Zn is empty, 2.21 Å from the N. Its largest moments, in μB, are 0.90 on N.", "energy_eV": {"HSE06": 3512.956}, "of_which_Kumagai_Oba_correction_eV": 0.979, "nearest_atoms": ["N 0.00 1.05 -0.34", "Zn -1.63 1.70 0.38", "Zn 1.64 1.70 0.38", "Zn 0.00 0.74 -2.22", "O 1.78 -2.08 -0.34", "O -1.78 -2.08 -0.34", "O 0.00 -1.03 2.64"], "next_state_found": {"method": "HSE06", "higher_by_eV": {"HSE06": 0.04}, "net_spin_μB": 1, "structure": "One N lies on a 4-fold site of O, with 3 Zn at 1.90 to 1.91 Å. A 4-fold site of Zn is empty, 2.24 Å from the N. Its largest moments, in μB, are 0.89 on N."}}], "search": {"charges_tried": [-5, -4, -3, -2, -1, 0, 1, 2, 3, 4, 5], "r2SCAN_relaxations_in_the_small_cell": 605, "r2SCAN_relaxations_in_the_main_cell": 57, "HSE06_relaxations": 34}, "host_crystal": {"lattice": "relaxed in r²SCAN", "primitive_cell_Å": ["3.2351 0.0000 0.0000", "-1.6176 2.8017 0.0000", "0.0000 0.0000 5.2112"], "atoms_Å": ["Zn 0.0000 1.8678 5.2096", "Zn 1.6176 0.9339 2.6040", "O 0.0000 1.8678 1.9767", "O 1.6176 0.9339 4.5823"], "static_permittivity_in_r2SCAN_xx_yy_zz": [8.8, 8.8, 9.7], "supercells": {"small": {"atoms": 72, "nearest_image_Å": 10}, "main": {"atoms": 140, "nearest_image_Å": 12.4, "matrix": [[2, 4, -1], [1, -3, -1], [-4, -3, -1]], "k_point": [0.23, -0.23, 0.25]}, "large": {"atoms": 280, "nearest_image_Å": 16}}}, "notes_on_the_results": {"notes_with_values_in_HSE06_unless_they_name_another_method": ["N_O–v_Zn(+3) is metastable: in r²SCAN the same atoms are 0.23 eV lower as another defect, which isn't counted and wasn't itself searched. There: One N lies 0.55 Å from a 4-fold site of Zn, with 2 O at 1.27 to 1.28 Å. A 4-fold site of O is empty, 1.97 Å from the N. Of the host's other atoms, these have drawn apart: Zn–O from 1.97 to 2.77 Å.", "In r²SCAN, at some Fermi levels, the atoms of N_O–v_Zn are lower as another defect of charge +2, which isn't counted. There: One N lies 0.75 Å from a 4-fold site of Zn, with 2 O at 1.37 to 1.41 Å. A 4-fold site of O is empty, 1.89 Å from the N. Its largest moments, in μB, are 0.68 on N, 0.13 on O and 0.10 on O.", "N_O(+3) has more of the host's atoms off their sites than at -1, so its further carriers may be held by the rearranged host as much as by the defect."]}, "run_times": ["search of many r²SCAN relaxations, four at a time, in the small cell, 15 runs (71 to 72 atoms): 461 to 3,414 s each on 16 vCPUs (AMD EPYC, Intel Xeon).", "r²SCAN relaxation, in the main cell, 58 runs: 40 to 563 s each on 8 vCPUs (AMD EPYC, Intel Xeon).", "HSE06 band edges, in the primitive cell (4 atoms): 8 s on 32 vCPUs (AMD EPYC).", "r²SCAN band edges, in the primitive cell, 2 runs (4 atoms): 5 to 10 s each on 32 vCPUs (AMD EPYC).", "HSE06 relaxation, in the main cell, 35 runs: 5 to 25 s each on one H100.", "r²SCAN relaxation, in the large cell: 57 s on 32 vCPUs (AMD EPYC).", "r²SCAN relaxation, in the large cell, 3 runs: 7 to 9 s each on one H100.", "PBE0 relaxation, in the main cell, 4 runs: 5 to 8 s each on one H100.", "PBE0 band edges, in the primitive cell (4 atoms): 7 s on 32 vCPUs (AMD EPYC)."]}